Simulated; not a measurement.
{"material": "amorphous Ta₀.₆Y₀.₄O₂.₁ on monolayer MoTe₂", "family": "amorphous insulators on monolayer channels", "design": {"channel": "MoTe2", "host": "Ta", "guest": "Y", "share": 0.4, "nitrogen": 0}, "what": "one periodic stack of amorphous Ta₀.₆Y₀.₄O₂.₁ and monolayer MoTe₂, with two interfaces", "formula": "Mo12Ta25Y17H8O92Te24", "method": "A stack is periodic, with one perfect trigonal prismatic sheet of 12 formula units between the two faces of a film of the insulator. The film was melted and quenched alone by the learned potential PET-MAD, with every mass set to 25 u, and four hydrogens on each face, which extra anions balance (two H₂O in an oxide). Restraints kept it within 21 Å, the anions apart, and each hydrogen on an anion near its face. That potential, with D3's dispersion, laid the sheet on the film and set the stack's height. Then r²SCAN+rVV10 relaxed its atoms for up to about eight steps at Γ, and r²SCAN at one other k-point lined up the sheet and the film's middle by the potentials at their atoms. The insulator's edges are medians over 6 cells of the glass alone, which PET-MAD quenched and r²SCAN relaxed. They are from PBE0 with 1/ε∞ of exact exchange, in one snapshot of PET-MAD's zero-point and 300 K vibrations. The sheet is cut from the 2H crystal, as r²SCAN+rVV10 relaxes that. Its edges are the free sheet's in HSE06, each moved as spin–orbit coupling moves r²SCAN's. The code is our DFT code, but for the crystal, the spin–orbit shifts and the glass's ε∞, which are VASP's.", "check_against_measurements": {"summary": "This method failed its check, against 20 barriers for holes by photoemission on MoS₂ and WS₂ of one or more layers. A change of insulator was 1.31 eV off (root mean square), where 0.5 was allowed and predicting no change gives 1.28. The values were 1.0 eV off, and the worst, one each of TiO₂ and ZnO, 2.5 eV. Three changes of channel on silica were 0.95 eV off, against 0.57. Six conduction edges by internal photoemission were from 0.4 eV too low to 1.4 eV too high. These figures are from before hydrogen was tethered to the anions in the melt. The channel's gap, which the barrier for electrons subtracts, is unchecked, as are the density, the permittivity and the bonds.", "properties": {}}, "caveats": ["The barriers rest on the dipoles of the film's faces, which the potential and the assumed amount of hydrogen set, and the standard errors leave that out. The potential feels no long-range field, and nothing keeps a film unpolarised. So a stack's barriers are for the film's middle, between faces whose own can differ by 2 eV. An insulator that is grown on a sheet may meet it quite differently, and its screening of the sheet's gap isn't included.", "A stack has a gap if r²SCAN gives it over 0.3 eV at its one k-point. The others are averaged in, and the mean is unsound if they are the majority.", "By our own rule, a cell is partly crystallised if its cations' strongest Bragg peak is over half a perfect crystal's. Glassy ones have 0.15 to 0.4 of it, and some lie between.", "The hybrid's gaps of these glasses can miss those of real films by about 2 eV either way. Silica's is 9.9 eV against a measured 8.9 (Afanas'ev and Stesmans, 2000).", "The quick quench leaves defects in some films, such as molecules of water, or silicon with under four anions."], "this_stack": {"electron_barrier_ev": 1.071, "hole_barrier_ev": 3.313, "r2scan_gap_at_one_k_point_ev": 1.516}, "mean_of_all_stacks": {"electron_barrier_ev": 1.229, "hole_barrier_ev": 3.156, "percent_with_a_gap": 100.0}, "partly_crystallised": false, "strongest_bragg_peak_of_the_cations": 0.288, "closest_pair_across_without_hydrogen": {"atoms": "Te–O", "angstrom": 2.95}, "hydrogens_on_no_anion": 0, "oxygens_with_two_or_more_hydrogens": 2, "quench_ps": 14.4, "structure_from_learned_potential": {"lattice_angstrom": [[12.271, 0.0, 0.0], [-6.135, 10.627, 0.0], [0.0, 0.0, 26.866]], "sites_fractional": [["Mo", 0.1839, 0.6638, 0.0707], ["Te", 0.8496, 0.3291, 0.0033], ["Te", 0.8499, 0.3303, 0.1373], ["Mo", 0.3507, 0.9969, 0.0706], ["Te", 0.0175, 0.6631, 0.0036], ["Te", 0.0167, 0.6628, 0.1374], ["Mo", 0.1838, 0.1633, 0.0708], ["Te", 0.8505, 0.8305, 0.0039], ["Te", 0.8493, 0.8299, 0.1365], ["Mo", 0.3506, 0.497, 0.0706], ["Te", 0.0173, 0.1633, 0.0039], ["Te", 0.0176, 0.1646, 0.1377], ["Mo", 0.5179, 0.8308, 0.0707], ["Te", 0.1838, 0.4971, 0.0038], ["Te", 0.1835, 0.4968, 0.1373], ["Mo", 0.5176, 0.3307, 0.0711], ["Te", 0.1838, 0.9965, 0.0038], ["Te", 0.1833, 0.9961, 0.1375], ["Mo", 0.6831, 0.6628, 0.0703], ["Te", 0.3508, 0.3297, 0.0041], ["Te", 0.3504, 0.3302, 0.1376], ["Mo", 0.8518, 0.9979, 0.0712], ["Te", 0.5168, 0.6638, 0.0036], ["Te", 0.5174, 0.6635, 0.1374], ["Mo", 0.6837, 0.1632, 0.0705], ["Te", 0.3509, 0.8303, 0.0039], ["Te", 0.3507, 0.8304, 0.1373], ["Mo", 0.8503, 0.4967, 0.0703], ["Te", 0.5169, 0.1641, 0.0041], ["Te", 0.5173, 0.1632, 0.1375], ["Mo", 0.0171, 0.8295, 0.0705], ["Te", 0.6829, 0.4958, 0.0036], ["Te", 0.685, 0.4977, 0.1375], ["Mo", 0.0166, 0.3303, 0.0705], ["Te", 0.6866, 0.9965, 0.0047], ["Te", 0.684, 0.9973, 0.1376], ["O", 0.8393, 0.2473, 0.4881], ["Ta", 0.7823, 0.9173, 0.5969], ["O", 0.1771, 0.1731, 0.5198], ["O", 0.0382, 0.1441, 0.4347], ["Y", 0.488, 0.4169, 0.8144], ["Ta", 0.5814, 0.0019, 0.564], ["Y", 0.5616, 0.6156, 0.3841], ["O", 0.3974, 0.5923, 0.5951], ["O", 0.2686, 0.4883, 0.4955], ["Ta", 0.4822, 0.3606, 0.4643], ["O", 0.5411, 0.0626, 0.5052], ["Y", 0.4915, 0.2995, 0.6952], ["Y", 0.4285, 0.8889, 0.4596], ["O", 0.5437, 0.0072, 0.9258], ["O", 0.8082, 0.9479, 0.68], ["O", 0.518, 0.9773, 0.2545], ["O", 0.4795, 0.0422, 0.6062], ["Ta", 0.8757, 0.6991, 0.3906], ["O", 0.7271, 0.7901, 0.7694], ["Ta", 0.0428, 0.795, 0.7574], ["Ta", 0.7819, 0.7805, 0.7028], ["O", 0.0978, 0.7056, 0.7178], ["O", 0.4939, 0.5999, 0.8218], ["O", 0.0955, 0.4792, 0.7636], ["O", 0.6723, 0.7836, 0.5508], ["O", 0.8892, 0.7327, 0.2386], ["Y", 0.361, 0.111, 0.3881], ["O", 0.3841, 0.16, 0.4672], ["O", 0.8883, 0.1105, 0.6147], ["O", 0.942, 0.4891, 0.6675], ["O", 0.5123, 0.4361, 0.6305], ["O", 0.7262, 0.6082, 0.3507], ["O", 0.9531, 0.365, 0.5906], ["O", 0.5142, 0.3354, 0.3955], ["O", 0.7231, 0.1975, 0.5845], ["O", 0.2251, 0.7392, 0.4947], ["Ta", 0.019, 0.0205, 0.3905], ["O", 0.3685, 0.0737, 0.7064], ["Y", 0.9701, 0.4721, 0.416], ["O", 0.3976, 0.2058, 0.7944], ["O", 0.3078, 0.322, 0.4451], ["Y", 0.7653, 0.4834, 0.7561], ["O", 0.678, 0.4567, 0.8344], ["O", 0.6209, 0.2629, 0.7461], ["O", 0.6763, 0.0379, 0.338], ["O", 0.9145, 0.9462, 0.5492], ["Ta", 0.5247, 0.0389, 0.321], ["Y", 0.4805, 0.6583, 0.522], ["O", 0.204, 0.959, 0.5201], ["O", 0.796, 0.6093, 0.4496], ["O", 0.2165, 0.3502, 0.6049], ["Y", 0.203, 0.3772, 0.7391], ["O", 0.6475, 0.36, 0.4802], ["O", 0.5309, 0.5349, 0.4649], ["Y", 0.1698, 0.7784, 0.3511], ["Y", 0.1642, 0.4732, 0.5689], ["O", 0.5193, 0.5343, 0.2985], ["O", 0.7338, 0.79, 0.4169], ["Ta", 0.7866, 0.5011, 0.5099], ["Y", 0.8101, 0.7844, 0.4954], ["O", 0.9736, 0.8747, 0.4282], ["O", 0.3529, 0.515, 0.3752], ["Ta", 0.5706, 0.7582, 0.7959], ["Y", 0.033, 0.8731, 0.5832], ["O", 0.8528, 0.3589, 0.7773], ["O", 0.9713, 0.877, 0.7252], ["Ta", 0.0642, 0.6564, 0.6476], ["O", 0.3655, 0.8509, 0.67], ["Ta", 0.1323, 0.8093, 0.4759], ["O", 0.294, 0.0932, 0.6024], ["O", 0.3256, 0.5363, 0.6889], ["O", 0.7334, 0.6081, 0.5409], ["Ta", 0.3045, 0.1428, 0.5344], ["O", 0.9271, 0.6698, 0.7957], ["Ta", 0.2755, 0.556, 0.4221], ["Ta", 0.8684, 0.1246, 0.6892], ["O", 0.0328, 0.7007, 0.4199], ["O", 0.8085, 0.641, 0.7003], ["O", 0.7911, 0.2263, 0.6798], ["O", 0.7826, 0.3286, 0.3915], ["Ta", 0.3749, 0.0499, 0.7833], ["O", 0.5479, 0.198, 0.3152], ["O", 0.7912, 0.474, 0.27], ["O", 0.9819, 0.7633, 0.5149], ["O", 0.0506, 0.2845, 0.5278], ["Ta", 0.7155, 0.1981, 0.7732], ["O", 0.748, 0.0274, 0.5405], ["O", 0.6874, 0.1647, 0.8437], ["Y", 0.6708, 0.1814, 0.4448], ["O", 0.5683, 0.782, 0.3507], ["Ta", 0.1555, 0.2923, 0.4729], ["O", 0.2537, 0.91, 0.4236], ["O", 0.4808, 0.7616, 0.744], ["O", 0.3442, 0.9431, 0.327], ["O", 0.8972, 0.5602, 0.3572], ["O", 0.9496, 0.6709, 0.6079], ["O", 0.1716, 0.0744, 0.3612], ["Ta", 0.8746, 0.2095, 0.5501], ["Ta", 0.9192, 0.6328, 0.286], ["O", 0.6473, 0.9681, 0.4355], ["O", 0.5044, 0.0523, 0.3975], ["O", 0.62, 0.9121, 0.6191], ["O", 0.1977, 0.9209, 0.7848], ["O", 0.5206, 0.0328, 0.7772], ["O", 0.0794, 0.6621, 0.2804], ["O", 0.9352, 0.5088, 0.4904], ["O", 0.8781, 0.9909, 0.3537], ["O", 0.1735, 0.627, 0.6124], ["Ta", 0.3367, 0.9748, 0.6481], ["Y", 0.6881, 0.3939, 0.3422], ["O", 0.1066, 0.3923, 0.4281], ["Y", 0.7195, 0.5707, 0.6221], ["O", 0.3846, 0.0041, 0.8519], ["Ta", 0.6994, 0.9198, 0.3794], ["Ta", 0.5414, 0.008, 0.8602], ["O", 0.435, 0.3188, 0.5343], ["O", 0.9893, 0.7932, 0.3343], ["O", 0.5719, 0.4545, 0.7455], ["O", 0.625, 0.6967, 0.6711], ["Ta", 0.3614, 0.4416, 0.6404], ["O", 0.424, 0.7029, 0.4463], ["O", 0.7732, 0.4372, 0.5759], ["O", 0.8436, 0.8078, 0.6264], ["O", 0.7756, 0.0871, 0.7513], ["Y", 0.4593, 0.739, 0.6623], ["O", 0.2723, 0.3392, 0.8082], ["O", 0.1618, 0.8546, 0.637], ["O", 0.476, 0.8396, 0.5358], ["O", 0.5672, 0.8695, 0.8443], ["O", 0.0279, 0.2203, 0.7115], ["O", 0.1883, 0.6231, 0.3886], ["O", 0.694, 0.3909, 0.665], ["O", 0.3185, 0.3202, 0.6941], ["Ta", 0.8047, 0.3495, 0.6314], ["H", 0.4447, 0.5317, 0.2854], ["H", 0.5876, 0.5874, 0.2765], ["H", 0.9375, 0.823, 0.241], ["H", 0.4414, 0.9306, 0.2358], ["H", 0.002, 0.4313, 0.7704], ["H", 0.2418, 0.2499, 0.8109], ["H", 0.7366, 0.4774, 0.8613], ["H", 0.1128, 0.5607, 0.7515]]}, "structure_after_r2scan": {"lattice_angstrom": [[12.271, 0.0, 0.0], [-6.135, 10.627, 0.0], [0.0, 0.0, 26.866]], "sites_fractional": [["Mo", 0.2242, 0.6888, 0.0725], ["Te", 0.8948, 0.3587, 0.0052], ["Te", 0.8939, 0.3582, 0.1377], ["Mo", 0.3955, 0.0286, 0.0711], ["Te", 0.0616, 0.6915, 0.0043], ["Te", 0.0595, 0.6916, 0.1394], ["Mo", 0.226, 0.1903, 0.0714], ["Te", 0.8955, 0.8598, 0.0053], ["Te", 0.8958, 0.8602, 0.1368], ["Mo", 0.3949, 0.5282, 0.0715], ["Te", 0.0615, 0.1927, 0.0041], ["Te", 0.0622, 0.1928, 0.139], ["Mo", 0.5645, 0.8594, 0.0712], ["Te", 0.2277, 0.5261, 0.0045], ["Te", 0.2278, 0.5247, 0.1393], ["Mo", 0.5633, 0.3595, 0.0715], ["Te", 0.2285, 0.0256, 0.0038], ["Te", 0.2286, 0.0256, 0.1386], ["Mo", 0.7261, 0.6905, 0.0713], ["Te", 0.3948, 0.3593, 0.0052], ["Te", 0.3946, 0.3592, 0.1376], ["Mo", 0.8958, 0.0289, 0.0717], ["Te", 0.5615, 0.6927, 0.0038], ["Te", 0.562, 0.6926, 0.1387], ["Mo", 0.7257, 0.1897, 0.071], ["Te", 0.3925, 0.8565, 0.0059], ["Te", 0.3953, 0.8597, 0.137], ["Mo", 0.8945, 0.5273, 0.0716], ["Te", 0.5616, 0.1937, 0.0038], ["Te", 0.5619, 0.193, 0.1386], ["Mo", 0.0641, 0.8585, 0.0713], ["Te", 0.7283, 0.5258, 0.0041], ["Te", 0.7273, 0.5255, 0.1386], ["Mo", 0.0635, 0.359, 0.0717], ["Te", 0.73, 0.0257, 0.0039], ["Te", 0.7285, 0.0262, 0.1389], ["O", 0.8251, 0.2463, 0.4882], ["Ta", 0.7715, 0.9128, 0.5978], ["O", 0.1535, 0.1562, 0.517], ["O", 0.0329, 0.1223, 0.4249], ["Y", 0.4747, 0.4115, 0.818], ["Ta", 0.5699, 0.9976, 0.5626], ["Y", 0.5466, 0.5898, 0.3795], ["O", 0.3901, 0.5853, 0.5947], ["O", 0.2572, 0.4943, 0.4947], ["Ta", 0.4724, 0.363, 0.4692], ["O", 0.5491, 0.0532, 0.4986], ["Y", 0.4813, 0.2979, 0.6998], ["Y", 0.3942, 0.8782, 0.4627], ["O", 0.5613, 0.019, 0.9243], ["O", 0.8, 0.9441, 0.6802], ["O", 0.5381, 0.0032, 0.2555], ["O", 0.458, 0.0408, 0.5968], ["Ta", 0.8582, 0.6905, 0.3936], ["O", 0.718, 0.7852, 0.7691], ["Ta", 0.04, 0.7903, 0.7557], ["Ta", 0.7765, 0.7773, 0.7034], ["O", 0.0864, 0.6925, 0.7167], ["O", 0.4809, 0.5945, 0.8208], ["O", 0.0892, 0.4798, 0.7612], ["O", 0.6588, 0.7819, 0.5507], ["O", 0.8212, 0.7069, 0.2466], ["Y", 0.3596, 0.1127, 0.3927], ["O", 0.3784, 0.1608, 0.4713], ["O", 0.8754, 0.1053, 0.6147], ["O", 0.9311, 0.4794, 0.666], ["O", 0.5027, 0.4297, 0.6323], ["O", 0.7213, 0.5961, 0.3427], ["O", 0.9408, 0.3547, 0.5903], ["O", 0.5048, 0.3441, 0.398], ["O", 0.7094, 0.1888, 0.5857], ["O", 0.2019, 0.7372, 0.4948], ["Ta", 0.015, 0.9873, 0.3816], ["O", 0.3687, 0.0724, 0.7033], ["Y", 0.9519, 0.4588, 0.4184], ["O", 0.3906, 0.2043, 0.7891], ["O", 0.2923, 0.3158, 0.4463], ["Y", 0.7564, 0.4834, 0.7623], ["O", 0.666, 0.452, 0.8388], ["O", 0.6169, 0.2675, 0.7488], ["O", 0.6627, 0.0239, 0.3449], ["O", 0.9024, 0.9407, 0.5499], ["Ta", 0.5061, 0.0168, 0.3232], ["Y", 0.4638, 0.6566, 0.5209], ["O", 0.1889, 0.9545, 0.5194], ["O", 0.7799, 0.603, 0.4521], ["O", 0.2065, 0.3407, 0.6028], ["Y", 0.1961, 0.3763, 0.7394], ["O", 0.6328, 0.3727, 0.4863], ["O", 0.5177, 0.5364, 0.4649], ["Y", 0.1449, 0.7617, 0.3503], ["Y", 0.1501, 0.4601, 0.5665], ["O", 0.4991, 0.5029, 0.2962], ["O", 0.7422, 0.7668, 0.4074], ["Ta", 0.7807, 0.5056, 0.5138], ["Y", 0.7971, 0.7836, 0.496], ["O", 0.9745, 0.8733, 0.436], ["O", 0.3418, 0.5106, 0.377], ["Ta", 0.5598, 0.7527, 0.795], ["Y", 0.0229, 0.8695, 0.5853], ["O", 0.8501, 0.3609, 0.7761], ["O", 0.9667, 0.8703, 0.7227], ["Ta", 0.0544, 0.6471, 0.6461], ["O", 0.3656, 0.8529, 0.6647], ["Ta", 0.1088, 0.8069, 0.4752], ["O", 0.2646, 0.0806, 0.6029], ["O", 0.3161, 0.5306, 0.6872], ["O", 0.7247, 0.6102, 0.5445], ["Ta", 0.2859, 0.1382, 0.5357], ["O", 0.9262, 0.6728, 0.7967], ["Ta", 0.2605, 0.5503, 0.4232], ["Ta", 0.8615, 0.1211, 0.6897], ["O", 0.0143, 0.6919, 0.4202], ["O", 0.7977, 0.634, 0.7024], ["O", 0.7755, 0.2174, 0.6828], ["O", 0.7663, 0.3074, 0.3918], ["Ta", 0.3743, 0.0486, 0.7819], ["O", 0.5102, 0.1715, 0.3256], ["O", 0.7605, 0.4466, 0.2724], ["O", 0.9625, 0.7527, 0.5175], ["O", 0.0351, 0.2718, 0.5233], ["Ta", 0.715, 0.1992, 0.7695], ["O", 0.7383, 0.0227, 0.5397], ["O", 0.6909, 0.1663, 0.8398], ["Y", 0.6811, 0.1317, 0.4349], ["O", 0.5682, 0.7615, 0.3472], ["Ta", 0.1292, 0.2645, 0.4658], ["O", 0.2348, 0.9056, 0.4221], ["O", 0.4718, 0.7552, 0.7421], ["O", 0.3374, 0.8945, 0.3256], ["O", 0.8797, 0.5502, 0.3599], ["O", 0.939, 0.6645, 0.6085], ["O", 0.1766, 0.0646, 0.3586], ["Ta", 0.8631, 0.2038, 0.549], ["Ta", 0.865, 0.61, 0.2893], ["O", 0.6849, 0.9484, 0.4355], ["O", 0.4863, 0.0274, 0.4009], ["O", 0.6118, 0.9133, 0.6185], ["O", 0.199, 0.9152, 0.7811], ["O", 0.52, 0.0334, 0.7731], ["O", 0.0336, 0.6649, 0.2827], ["O", 0.9251, 0.5053, 0.4919], ["O", 0.8766, 0.9787, 0.3463], ["O", 0.1621, 0.6161, 0.6103], ["Ta", 0.3274, 0.9719, 0.6453], ["Y", 0.6658, 0.369, 0.3461], ["O", 0.0905, 0.3789, 0.4272], ["Y", 0.7083, 0.5651, 0.6248], ["O", 0.3915, 0.014, 0.8508], ["Ta", 0.7049, 0.9024, 0.3725], ["Ta", 0.5467, 0.0127, 0.8594], ["O", 0.4084, 0.3187, 0.5368], ["O", 0.9754, 0.8133, 0.3442], ["O", 0.5633, 0.4551, 0.7496], ["O", 0.6209, 0.6945, 0.6693], ["Ta", 0.3506, 0.4338, 0.6391], ["O", 0.4033, 0.706, 0.4453], ["O", 0.7641, 0.4333, 0.5779], ["O", 0.8367, 0.8053, 0.6271], ["O", 0.7767, 0.0836, 0.7528], ["Y", 0.4523, 0.7335, 0.6607], ["O", 0.2613, 0.3351, 0.809], ["O", 0.153, 0.8453, 0.6375], ["O", 0.4551, 0.8332, 0.5379], ["O", 0.5607, 0.8674, 0.8423], ["O", 0.0229, 0.2213, 0.7095], ["O", 0.164, 0.6084, 0.3895], ["O", 0.6804, 0.381, 0.6655], ["O", 0.3075, 0.3159, 0.6942], ["Ta", 0.7905, 0.3408, 0.6322], ["H", 0.4194, 0.486, 0.2826], ["H", 0.5624, 0.5554, 0.2722], ["H", 0.8661, 0.7955, 0.239], ["H", 0.4955, 0.9596, 0.2254], ["H", 0.9957, 0.4311, 0.7687], ["H", 0.2226, 0.2455, 0.8143], ["H", 0.7139, 0.4598, 0.8683], ["H", 0.1039, 0.56, 0.7483]]}, "definitions": "The barrier for holes is the channel's valence edge less the insulator's, and that for electrons is the insulator's conduction edge less the channel's. By our own rule, the glass's valence edge passes over one filled level for every 20 anions, which in oxides usually puts it 0.2 to 0.7 eV under the highest, and with nitrogen can put it further. Its conduction edge passes over up to as many empty levels that are spread over fewer than ten atoms.", "run_times": ["r²SCAN and HSE06 on the channel in our DFT code, 2 runs (3 to 12 atoms): 17 to 235 s each on 16 vCPUs (AMD EPYC, Intel Xeon).", "melt, quench and vibrations of the glass with PET-MAD, 6 runs (99 atoms): 1,060 to 2,200 s each on 4 vCPUs (AMD EPYC, Intel Xeon).", "r²SCAN relaxation of the glass in our DFT code, 6 runs (99 atoms): 220 to 513 s each on 16 vCPUs (AMD EPYC, Intel Xeon).", "levels of the glass in our DFT code, once with HSE06 and twice with dielectric-dependent PBE0, 6 runs (99 atoms): 176 to 459 s each on 16 vCPUs (AMD EPYC, Intel Xeon).", "melt and quench of the film with PET-MAD, 16 runs (142 atoms): 1,502 to 2,616 s each on 4 vCPUs (AMD EPYC, Intel Xeon).", "relaxation of the sheet on the film with PET-MAD and D3, 16 runs (178 atoms): 366 to 840 s each on 4 vCPUs (AMD EPYC, Intel Xeon).", "r²SCAN+rVV10 relaxation of the stack in our DFT code, 16 runs (178 atoms): 103 to 316 s each on 16 vCPUs (AMD EPYC, Intel Xeon)."]}